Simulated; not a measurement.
{"formula": "NaFeGe2O6", "space_group": "C2/c", "property": "refractive index and optical absorption", "method": {"name": "r²SCAN+U by independent particles, moved to HSE06's gap, without excitons, local fields, phonons or spin–orbit coupling", "program": "dft", "known_error": "We have no test on magnets, and in our tests on 54 other crystals with direct gaps over 1.2 eV, it missed the refractive index measured below the gap by 3% on average."}, "notes": ["In a magnet one shift for all transitions is crude, and those within an ion's own shell, which colour many such crystals, are missing.", "The onsets share the error of HSE06's gap. In our tests on 44 magnetic insulators of 3d metals, HSE06 missed the measured gap, mostly an edge of absorption, by 0.7 eV on average, and was usually too wide.", "The remaining notes are on the crystal's structure and ground state.", "In our tests on oxides, the gap in r²SCAN with a U missed measured ones by 0.5 eV on average, and was about as often too wide as too narrow.", "r²SCAN+U can choose the wrong magnetic order, or give one to a crystal that really has none."], "structure": {"cell": {"a": 10.042, "b": 8.911, "c": 5.522, "beta": 107.65}, "sites": [["Na", "4e", 0, 0.1994, 0.25], ["Fe", "4e", 0, 0.5969, 0.25], ["Ge", "8f", 0.2121, 0.0938, 0.7698], ["O", "8f", 0.1053, 0.4187, 0.1308], ["O", "8f", 0.1382, 0.0078, 0.985], ["O", "8f", 0.1426, 0.2713, 0.6973]], "relaxed_in": "r²SCAN+U (U = 2.5 eV on Fe)", "starting_structure": "a calculated one from the Materials Project"}, "values": {"refractive_index_at_long_wavelengths": 1.84, "electronic_permittivity": 3.37, "refractive_index_at_589_nm": 1.88, "refractive_index_at_589_nm_by_polarisation": {"nearly perpendicular to the ab plane": 1.84, "along b": 1.87, "at 6° from a": 1.91}, "birefringence_at_long_wavelengths": 0.061, "birefringence_at_589_nm": 0.071, "abbe_number": 27, "onset_of_direct_absorption_at_1_per_μm_eV": 4.21, "onset_above_band_gap_eV": 0.03, "onset_of_direct_absorption_at_10_per_μm_eV": 4.64, "direct_absorption_at_589_nm_per_μm": 0, "efficiency_of_an_ideal_solar_cell_0.5_μm_thick_by_direct_absorption_percent": 0.0}, "ground_state": {"method": "r²SCAN+U", "program": "dft", "energy_above_hull_meV_per_atom": 0, "magnetic_order": "antiferromagnetic"}, "notes_on_the_results": {"notes": ["Every transition is moved up by 1.11 eV, which makes the least direct gap 4.18 eV, as in HSE06. That is also its band gap.", "The transition across r²SCAN+U's least direct gap is forbidden or nearly so: its Kane energy 2|p|²/m is under 0.01 eV. The first transition at that point whose mean Kane energy is 1 eV or more lies 2.48 eV higher.", "The polarisations' onsets lie close together: their spread, from where one reaches 1 per μm to where all do, is 0.04 eV.", "Up to 11 eV, the mean ε₂, smoothed, has peaks of 2.4 at 5.0 eV, 2.2 at 5.7 eV, 2.3 at 7.0 eV and 2.3 at 9.0 eV."]}, "run_times": {"this_property": ["HSE06 single point with band energies (40 atoms, 16 k-points, bands at 8 k-points, spin-polarised): 99 s on 32 vCPUs (AMD EPYC).", "r²SCAN+U single point with independent-particle optics, 2 runs (40 atoms, 84 k-points, spin-polarised): 2.1 min (1 k-point for the optics, 79 empty bands) and 71 min (127 empty bands) on 16 vCPUs (AMD EPYC).", "Together these used 20 vCPU-hours."]}}